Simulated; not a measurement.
{"formula": "Tl4Ho3PuS8", "space_group": "R-3m", "property": "effective masses", "method": {"name": "r²SCAN+rVV10 without spin–orbit coupling or phonons, as the bare bands' conductivity masses, averaged over each edge's carriers at 300 K", "program": "Our DFT code and BoltzTraP2 26.3.1"}, "notes": ["A carrier's mass is the harmonic mean over directions.", "The distance to the next band is the least at one k-point, among the states within 0.1 eV of the edge.", "The masses are averaged over magnetic domains.", "Real 4f levels, which are left out, can lie within the gap, and then take the place of a band edge.", "The moments are held in their order, which a real crystal may have lost at 300 K. Another order, even of nearly the same energy, can halve or double a heavy mass.", "Values are capped at 50 mₑ. A heavier mass is only rough, and the interpolation's noise can make it far too light.", "The calculated cell is nearly 8 copies of a smaller one. That folds the bands, so the next band can be the same one, brought from another wavevector.", "In reality an actinide's 5f bands are much changed by spin–orbit coupling and by correlation, which are left out, so the figures for any edge that is made of them are only a rough guide.", "The remaining notes are on the crystal's structure and ground state.", "Ho is calculated as trivalent, with its 4f electrons held in the core, so their moment and levels are left out. Its PAW file is pslibrary's, regenerated with an added f projector that was set by agreement with VASP.", "A partly filled 5f shell has several states in r²SCAN, and a calculation can end in one that is up to 0.1 eV per atom above the lowest, with another gap and another ranking of the magnetic orders.", "r²SCAN puts the filled 5f levels of plutonium too high and the empty ones too low, so the real gap may be much wider than r²SCAN's.", "With spin–orbit coupling a gap in r²SCAN+rVV10 is usually too narrow, so it needn't be nearer the real one than the gap without.", "The ground state's values with spin–orbit coupling are our DFT code's without it, plus the changes that VASP finds in r²SCAN, since our DFT code can't add it with our PAW files that hold 4f electrons in the core.", "r²SCAN+rVV10 can choose the wrong magnetic order, or give one to a crystal that really has none."], "caution": "Some of these results are doubtful; see the notes after them.", "structure": {"cell": {"a": 7.997, "c": 22.315}, "sites": [["Tl", "3a", 0, 0, 0], ["Tl", "9e", 0.5, 0, 0], ["Ho", "9d", 0.5, 0, 0.5], ["Pu", "3b", 0, 0, 0.5], ["S", "6c", 0, 0, 0.2328], ["S", "18h", 0.1636, 0.8364, 0.1]], "relaxed_in": "r²SCAN+rVV10", "starting_structure": "a calculated one from the Alexandria database"}, "values": {"electron_mass_mₑ": 11, "electron_masses_by_direction_mₑ": {"in the ab plane": 7.6, "along c": "over 50"}, "electron_density_of_states_mass_mₑ": 11, "effective_density_of_conduction_states_at_300_K_per_cm3": 8.5e+20, "distance_to_the_next_conduction_band_of_its_spin_eV": 0.01, "hole_mass_mₑ": "over 50", "hole_masses_by_direction_mₑ": {"in the ab plane": "over 50", "along c": "over 50"}, "hole_density_of_states_mass_mₑ": 14, "effective_density_of_valence_states_at_300_K_per_cm3": 1.3e+21, "distance_to_the_next_valence_band_of_its_spin_eV": 0.11}, "ground_state": {"method": "r²SCAN+rVV10", "program": "our DFT code", "energy_above_hull_meV_per_atom": 2, "magnetic_order_without_4f_moments": "antiferromagnetic"}, "notes_on_the_results": {"notes": ["Electrons: 7.56 mₑ in the ab plane and over 240 along c, with a harmonic mean of 11.2. Their density-of-states mass, with all bands and valleys, is 10.5 mₑ. At the edge's own wavevector, the next band of its spin lies 0.12 eV higher. Among the states within 0.1 eV of the edge, that vertical distance falls to about 0.01 eV.", "Holes: 270 mₑ in the ab plane and 150 along c, with a harmonic mean of 210. Their density-of-states mass, with all bands and valleys, is 13.8 mₑ. At the edge's own wavevector, the next band of its spin lies 0.14 eV lower. Among the states within 0.1 eV of the edge, that vertical distance falls to about 0.11 eV.", "The gap of these bands, 0.94 eV, is well under HSE06's, 2.05, so their edges may be other states than the real ones, or have other shapes.", "The remaining notes are on the crystal's structure and ground state.", "The ground state's moments on plutonium are the spins alone, without the orbital moments that spin–orbit coupling brings. The real moments on plutonium, and their order, may be quite different, or they may vanish.", "The ground state's band edges weren't searched for again with spin–orbit coupling, so its gap with that may be too wide."], "on_the_method": {"known_error": "We have no test on magnets or on bands as narrow as its electrons' and holes', whose masses depend strongly on the functional, and whose real carriers often hop as small polarons."}}, "run_times": {"this_property": ["Our DFT code, r²SCAN+rVV10 single point with band energies, 5 runs (32 atoms, 64 k-points, spin-polarised): from 3.4 min (bands at 1 k-point) to 13 min (bands at 320 k-points) on 16 vCPUs (Intel Xeon), summing to 37 min.", "BoltzTraP2, band interpolation and Boltzmann transport (32 atoms, 14 bands, 145 irreducible k-points): 3 s on 4 vCPUs (Intel Xeon).", "Together these used 9.8 vCPU-hours."]}}